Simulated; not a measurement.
{"film": "silicon-rich hydrogenated amorphous silicon nitride (SiN:H) with 13% H", "guest": "Cu", "charge": "0", "method": "Plane-wave PAW DFT in our DFT code, at Γ, in fixed periodic cells with one added atom of the guest. Many starts were proposed by a learned potential, and r²SCAN found every structure here, with a cutoff of 330 eV, coarse grids and a held total spin. Energies are single points at those structures, with a free spin and the program's search for lower electronic states, in r²SCAN, r²SCAN+rVV10 and PBEsol at 570 eV, and in HSE06 and DD-PBE0 at 510 eV. (The cutoffs are smooth, and the program's warnings quote their upper ends, 10% higher.) Another method may prefer another site, spin or path than r²SCAN's. DD-PBE0 is PBE0 with 1/ε∞ of exact exchange, here 0.25. A full shell with a wide gap was tested for a magnetic state only in r²SCAN. There is no spin–orbit coupling, and no thermal or zero-point term. A cell's highest filled and lowest empty Kohn–Sham levels are given where they lie at the guest, shifted for its images, which can put them outside the gap.", "cells": "The film is modelled by 5 periodic cells, with no surface, which were chosen from 12 for a low energy and a wide gap. Each was built from chosen groups, with no dangling bond, by Wooten, Winer and Weaire's bond switching on our own rough springs, at a chosen 2.6 g/cm³, so its chemistry is assumed, and a deposited film has more defects. The learned potential PET-MAD-S 1.6 then relaxed each, with or without a brief anneal, and kept whichever of 50 or more local disturbances lowered it, and r²SCAN+rVV10 relaxed it to zero stress. This record uses 2 of them.", "check_against_measurements": "This film and charge haven't been checked. In the method's main check, which it missed, singly charged ions' barriers in SiO₂ and As₂Se₃ were about a quarter too low. Six looser comparisons were from 56% too low to 31% too high, and four disputed or doubtful measurements were missed by factors of 2 to 9.", "known_errors": "Cells' barriers scatter by a median 21% of their mean. A missed chain leaves a barrier too high, and a missed site too low. Searched twice as hard from another seed, 11 barriers under 2.8 eV moved by a mean of 7% (37% at worst). Higher ones are usually too high: 11 moved by a mean of 12% (39% at worst), mostly downwards. The RPA, at r²SCAN's structures, differed from 113 full shells' barriers by a mean of 4%, and VASP's r²SCAN from 14 barriers by 1%. In cells four times as large, 9 barriers at charge +1 moved by a mean of 1.4%, and 3 other saddles weren't found again. Real films have rarer and deeper traps, and other defects, than a few small cells do.", "film_alone": {"atoms_in_a_cell": {"Si": 52, "N": 56, "H": 16}, "density_g_per_cm3": 2.63, "r²SCAN_permittivity_at_Γ_as_a_median_of_three_cells": {"static": 7.06, "optical": 4.07}, "gap_at_Γ_eV": {"r²SCAN": 2.62, "r²SCAN+rVV10": 2.59, "PBEsol": 2.21, "HSE06": 3.29, "DD-PBE0": 4.03}, "flaws_summed_over_these_cells": {"Si with 3 bonds": 2}}, "definitions": "A cell's barrier is the highest top on the lowest chain of hops found that takes the guest from its lowest site to a site at least 10 Å away, and counts from the lowest site. The search, in r²SCAN, pulled the guest from the low sites in many directions, ran elastic bands between some of them, converged the saddles that mattered, and relaxed to both sides of each. The other methods were run only at the first site and r²SCAN's one or two highest tops, so they can miss their own highest. It's that atom's own barrier, with no field and no other defect. The charge is the whole cell's, and the barrier has no correction for its images. The film's strain energy is that of its atoms as they stand, with the guest taken away, over the untouched film. Its lasting change compares the last site with the first, each emptied and relaxed. Two of the film's atoms count as bonded up to 0.33 Å over their covalent radii's sum, unless both are Si, Ge, B or P and they share two or more N, O or C neighbours. A bond is listed as broken or made only if their distance also changes by over 0.5 Å, and a metal's contacts with metals, Si or Ge aren't listed.", "this_charge's_mean_energy_over_the_stablest_at_mid-gap_eV": {"r²SCAN": 0.12, "HSE06": 0.49}, "mean_barrier_eV": {"r²SCAN": 1.41, "r²SCAN+rVV10": 1.39, "PBEsol": 1.32, "HSE06": 1.22, "DD-PBE0": 1.23}, "methods_spread_percent_of_r²SCAN's": 13, "methods_agree_on_the_cells'_order": true, "rates": {"about": "log₁₀ of the rate a second of such a move, from each method's mean barrier, with an assumed prefactor of 10¹³ a second, no field, and the film and the charge unchanged. An error of 0.2 eV is 1.5 powers of ten at 400 °C.", "100 °C": {"r²SCAN": -6.0, "r²SCAN+rVV10": -5.8, "PBEsol": -4.8, "HSE06": -3.5, "DD-PBE0": -3.6, "r²SCAN's_slowest_and_fastest_cells": [-8.9, -3.2]}, "400 °C": {"r²SCAN": 2.4, "r²SCAN+rVV10": 2.6, "PBEsol": 3.1, "HSE06": 3.9, "DD-PBE0": 3.8, "r²SCAN's_slowest_and_fastest_cells": [0.9, 4.0]}}, "by_cell": {"cell 1": {"search": "217 pulls and 10 bands met 80 sites and 27 converged saddles, in 9,171 force calls, of which the last 3,828 gained little or nothing.", "barrier_eV": {"r²SCAN": 1.2, "r²SCAN+rVV10": 1.2, "PBEsol": 1.27, "HSE06": 1.08, "DD-PBE0": 1.08}, "r²SCAN": {"lowest_site": {"film's_bonds_changed": {"broken": {"Si–Si": 1}}, "neighbours_Å": "Si 2.24, N 2.25, Si 2.32", "cell's_moment_μB": 1.0, "guest's_Hirshfeld_moment_μB": 0.32, "highest_filled_level": {"over_the_film's_valence_edge_eV": 1.25, "share_on_the_guest": 0.33}, "lowest_empty_level": {"over_the_film's_valence_edge_eV": 2.12, "share_on_the_guest": 0.29}, "film's_strain_energy_eV": 1.91, "atoms_within_3.6_Å_of_the_guest_xyz": "Si 0.41 1.00 1.96; N -0.69 1.95 -0.89; Si 0.51 -1.95 1.15; N -2.87 0.62 0.24; Si 0.67 2.88 -0.22; N -1.11 0.47 2.80; H 0.06 -3.08 0.30; N 0.40 2.73 1.49; Si -2.28 2.22 -0.12; Si -2.57 -0.05 1.89; N 2.11 2.23 -1.11; N -2.50 -1.73 1.49; N 2.23 -2.18 1.36; N 1.88 0.88 2.88; Si -0.78 2.34 -2.62"}, "highest_top": {"distance_from_the_lowest_site_Å": 6.9, "film's_bonds_changed_since_then": {"made": {"Si–Si": 1}}, "neighbours_Å": "H 1.71, Si 2.49, N 2.61", "cell's_moment_μB": 1.0, "guest's_Hirshfeld_moment_μB": 0.45, "highest_filled_level": {"over_the_film's_valence_edge_eV": 1.08, "share_on_the_guest": 0.47}, "lowest_empty_level": {"over_the_film's_valence_edge_eV": 2.05, "share_on_the_guest": 0.44}, "film's_strain_energy_eV": 0.28, "atoms_within_3.6_Å_of_the_guest_xyz": "H -0.81 1.26 0.83; Si 2.37 -0.06 0.77; N 1.28 -0.17 2.27; H -1.12 2.37 -1.00; N 2.55 1.26 -0.49; Si -0.53 2.57 1.52; N 2.64 -1.54 -0.18; N 0.73 -2.86 1.24; N 0.40 -2.77 -1.64; Si 1.54 -2.85 -0.32; H -3.28 -0.03 -0.30; N -1.88 -2.91 0.08; N 1.06 3.17 1.15; Si 1.35 -1.94 2.65; Si -1.30 -2.92 -1.58"}, "hops": [{"top_eV": 0.38, "neighbours_at_the_top_Å": "N 2.19, Si 2.20, Si 2.50", "next_site_eV": 0.2, "neighbours_there_Å": "H 1.99, N 2.23, Si 2.29", "guest_moves_Å": 0.2, "film's_largest_move_Å": 1.2}, {"top_eV": 1.0, "neighbours_at_the_top_Å": "H 1.78, H 2.14, N 2.54, Si 2.66", "next_site_eV": 0.23, "neighbours_there_Å": "H 1.53, N 1.94", "guest_moves_Å": 4.2, "film's_largest_move_Å": 0.4, "lesser_sites_passed": 1}, {"top_eV": 0.99, "neighbours_at_the_top_Å": "H 1.60, N 2.03", "next_site_eV": 0.68, "neighbours_there_Å": "H 1.94, N 2.00, Si 2.39", "guest_moves_Å": 2.4, "film's_largest_move_Å": 0.4}, {"top_eV": 1.14, "neighbours_at_the_top_Å": "H 1.89, Si 2.42", "next_site_eV": 0.86, "neighbours_there_Å": "H 1.73, N 2.06, H 2.07, Si 2.41", "guest_moves_Å": 2.3, "film's_largest_move_Å": 1.2}, {"top_eV": 1.2, "neighbours_at_the_top_Å": "H 1.71, Si 2.49, N 2.61", "next_site_eV": 0.79, "neighbours_there_Å": "H 1.77, H 2.06, N 2.06, Si 2.56", "guest_moves_Å": 4.6, "film's_largest_move_Å": 1.2, "lesser_sites_passed": 4}, {"top_eV": 1.05, "neighbours_at_the_top_Å": "H 1.80, N 2.20, Si 2.47", "next_site_eV": 0.4, "neighbours_there_Å": "H 1.61, N 1.90, Si 2.28", "guest_moves_Å": 2.3, "film's_largest_move_Å": 0.9}], "film's_bonds_changed_at_the_end": {"broken": {"Si–N": 1}, "made": {"Si–Si": 1}}, "lasting_change_in_the_film_eV": 0.0}}, "cell 2": {"search": "270 pulls and 25 bands met 102 sites and 20 converged saddles, in 11,181 force calls, of which the last 4,076 gained little or nothing.", "barrier_eV": {"r²SCAN": 1.62, "r²SCAN+rVV10": 1.59, "PBEsol": 1.38, "HSE06": 1.36, "DD-PBE0": 1.38}, "r²SCAN": {"lowest_site": {"film's_bonds_changed": {"broken": {"Si–N": 1}}, "neighbours_Å": "N 1.92, Si 2.17, Si 2.31", "cell's_moment_μB": 1.0, "guest's_Hirshfeld_moment_μB": 0.22, "highest_filled_level": {"over_the_film's_valence_edge_eV": 0.56, "share_on_the_guest": 0.2}, "lowest_empty_level": {"over_the_film's_valence_edge_eV": 1.56, "share_on_the_guest": 0.27}, "film's_strain_energy_eV": 2.88, "atoms_within_3.6_Å_of_the_guest_xyz": "N 1.76 0.44 -0.61; Si -0.76 -0.02 -2.04; Si -1.78 -1.24 0.77; Si 2.64 -1.00 -0.67; N -0.80 -2.03 2.03; N 2.34 -1.73 0.83; N -0.79 2.99 -0.53; Si 2.12 1.85 -1.41; Si 0.03 -0.91 3.05; N -0.72 -1.60 -2.67; H -2.91 1.44 -0.29; Si 2.31 -0.80 2.25; N -2.15 0.87 -2.44; N -0.93 0.54 3.27; N -3.11 -0.36 1.61; H 2.09 -2.70 0.89; Si 0.58 -2.70 -2.26; N 2.14 -2.25 -1.78; N 0.98 2.17 -2.67"}, "highest_top": {"distance_from_the_lowest_site_Å": 4.3, "film's_bonds_changed_since_then": {"made": {"Si–N": 1}}, "neighbours_Å": "N 2.35, Si 2.36, N 2.53, N 2.61, Si 2.64", "cell's_moment_μB": 1.0, "guest's_Hirshfeld_moment_μB": 0.41, "highest_filled_level": {"over_the_film's_valence_edge_eV": 1.49, "share_on_the_guest": 0.41}, "lowest_empty_level": {"over_the_film's_valence_edge_eV": 2.41, "share_on_the_guest": 0.31}, "film's_strain_energy_eV": 0.35, "atoms_within_3.6_Å_of_the_guest_xyz": "N -0.40 -2.12 -0.93; Si -2.14 0.41 0.90; H 1.95 1.29 -0.56; N -0.71 0.15 -2.42; N -1.58 2.03 0.40; Si -2.04 -1.62 -0.44; N 1.53 2.20 -0.69; Si -0.03 -1.42 -2.47; H 1.01 0.05 2.82; N -1.98 0.06 2.61; N 1.67 -1.31 -2.67; H 0.17 -2.45 2.36; Si -0.73 3.06 1.49; Si -2.43 0.08 -2.62; Si 1.54 3.16 0.73"}, "hops": [{"top_eV": 1.38, "neighbours_at_the_top_Å": "N 2.04, N 2.07, Si 2.39, N 2.52, N 2.54, Si 2.55", "next_site_eV": 0.76, "neighbours_there_Å": "N 1.99, N 2.00, N 2.02", "guest_moves_Å": 2.8, "film's_largest_move_Å": 1.0}, {"top_eV": 0.94, "top_is": "the highest point of a pull or a band, as no saddle converged", "neighbours_at_the_top_Å": "N 1.99, N 2.00, N 2.00", "next_site_eV": 0.62, "neighbours_there_Å": "N 1.98, N 1.99, N 2.00", "guest_moves_Å": 0.1, "film's_largest_move_Å": 0.5}, {"top_eV": 1.62, "neighbours_at_the_top_Å": "N 2.35, Si 2.36, N 2.53, N 2.61, Si 2.64", "next_site_eV": 1.28, "neighbours_there_Å": "N 2.05, H 2.12, Si 2.73", "guest_moves_Å": 2.7, "film's_largest_move_Å": 1.3, "lesser_sites_passed": 1}, {"top_eV": 1.6, "neighbours_at_the_top_Å": "H 1.66, H 1.82", "next_site_eV": 0.79, "neighbours_there_Å": "H 1.56, N 1.93, H 2.21, Si 2.87", "guest_moves_Å": 2.7, "film's_largest_move_Å": 0.8}, {"top_eV": 1.35, "neighbours_at_the_top_Å": "H 1.69, H 1.74, N 2.29", "next_site_eV": 0.13, "neighbours_there_Å": "H 1.75, N 1.93, Si 2.19, Si 2.27, Si 2.28, Si 2.84", "guest_moves_Å": 3.5, "film's_largest_move_Å": 0.8, "lesser_sites_passed": 2}, {"top_eV": 0.7, "top_is": "a site with next to no barrier beside it", "neighbours_at_the_top_Å": "N 2.00, Si 2.19, Si 2.24, Si 2.35", "next_site_eV": 0.7, "neighbours_there_Å": "N 2.00, Si 2.19, Si 2.24, Si 2.35", "guest_moves_Å": 1.9, "film's_largest_move_Å": 0.5}], "film's_bonds_changed_at_the_end": {"broken": {"Si–Si": 1, "Si–N": 1}, "made": {"Si–N": 1}}, "lasting_change_in_the_film_eV": 0.0}}}, "doubts": ["Some of these results are doubtful; see the notes after them."], "notes_on_the_results": {"doubts": ["At the lowest site in cell 2, the guest binds to or undoes a flaw of the cell's own (Si with 3 bonds), which may hold some of the charge, and may be rarer in a real film."]}, "run_times": ["further relaxations at one charge, in r²SCAN at the searches' cutoff, in our DFT code, 2 runs (125 atoms): 103 to 130 s each on one H200.", "a stretch of the search for hops, in r²SCAN at the searches' cutoff, in our DFT code, 2 runs (125 atoms): 1,620 to 2,086 s each on one H200.", "bands that could complete a lower chain, in r²SCAN at the searches' cutoff, in our DFT code, 2 runs (125 atoms): 25 to 111 s each on one H100.", "single points in r²SCAN, with the search for lower states, in our DFT code, 6 runs (124 to 125 atoms): 223 to 657 s each on 8 vCPUs (AMD EPYC, Intel Xeon).", "single points in r²SCAN, then r²SCAN+rVV10, then PBEsol, with the search for lower states, in our DFT code, 6 runs (125 atoms): 176 to 297 s each on 8 vCPUs (AMD EPYC, Intel Xeon).", "single points in HSE06, then DD-PBE0, with the search for lower states, in our DFT code, 6 runs (125 atoms): 20 to 39 s each on one H200.", "relaxations of the film with the guest taken out, in r²SCAN at the searches' cutoff, in our DFT code, 2 runs (124 atoms): 207 to 214 s each on 4 vCPUs (AMD EPYC)."]}